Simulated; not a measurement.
{"formula": "W2N3", "space_group": "P6_3/mmc", "property": "Bader charges", "method": {"name": "r²SCAN+rVV10, with Bader's analysis of the density", "program": "our DFT code", "known_error": "In our tests on over 100 crystals, our DFT code's and VASP's mean charges of an element differed by 0.01 e in the median, and by about 0.3 e at most, in perchlorates, where our DFT code's match a calculation with all the electrons."}, "notes": ["Sites are numbered by element in the order of the structure's list, and are given only where an element's atoms differ by 0.05 e or more.", "A Bader charge is not an oxidation state: in a salt it's usually smaller, and in an alloy it also counts how the atoms share the space.", "Our own script averages the atoms' charges, and gives any maximum of the density on a bond between two like atoms of a non-metal or metalloid to those atoms.", "Electrons between the atoms, as in an electride, count as an atom's unless the density has a maximum there.", "The values leave out spin–orbit coupling.", "The remaining notes are on the crystal's structure and ground state.", "A real form can lie above another if it is made at high pressure or temperature. DFT can also misrank two forms, as r²SCAN puts rutile above anatase, and hcp Co above bcc."], "structure": {"cell": {"a": 2.889, "c": 15.402}, "sites": [["W", "4f", "1/3", "2/3", 0.6553], ["N", "2c", "1/3", "2/3", 0.25], ["N", "4f", "1/3", "2/3", 0.0833]], "relaxed_in": "r²SCAN+rVV10", "starting_structure": "a calculated one from the Materials Project"}, "values": {"mean_charges_e": {"W": 1.93, "N": -1.29}, "charges_of_unlike_sites_e": {"N1": -1.54, "N2": -1.16}, "mean_basin_volumes_Å3": {"W": 10.7, "N": 11.4}}, "ground_state": {"method": "r²SCAN+rVV10", "program": "our DFT code", "energy_above_hull_meV_per_atom": 380, "magnetic_order": "none"}, "notes_on_the_results": {"notes": ["The remaining notes are on the crystal's structure and ground state.", "The crystal lies 380 meV per atom above another structure of this formula, one from the Materials Project in space group Cm."]}, "run_times": {"this_property": ["Our DFT code, r²SCAN+rVV10 single point with Bader charges (10 atoms, 1,156 k-points): 28 s on 4 vCPUs (AMD EPYC)."]}}